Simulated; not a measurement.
{"formula": "KZnP", "space_group": "P6_3/mmc", "property": "electric field gradients and quadrupole couplings", "method": {"name": "r²SCAN", "program": "dft", "known_error": "In our tests on 74 crystals, 83 quadrupole couplings of various elements lay typically 10% from the measured ones, and within 25% four times in five, though small ones can be far off."}, "notes": ["The gradients are for atoms at rest. Vzz is the tensor's principal value of largest size. A coupling is the size of eQVzz/h, for the isotope's tabulated quadrupole moment Q (Stone, IAEA, INDC(NDS)-0833, 2021).", "The remaining notes are on the crystal's structure and ground state.", "The gap in r²SCAN is typically 20 to 30% too narrow, by our tests."], "structure": {"cell": {"a": 4.061, "c": 10.148}, "sites": [["K", "2a", 0, 0, 0], ["Zn", "2c", "1/3", "2/3", 0.25], ["P", "2d", "1/3", "2/3", 0.75]], "relaxed_in": "r²SCAN", "starting_structure": "a measured one from the Crystallography Open Database"}, "values": {"sites": {"K": {"Vzz_1e21_V_per_m2": -1.91, "asymmetry": 0.0, "isotope": "39K", "quadrupole_coupling_size_MHz": 2.79, "highest_NQR_line_MHz": 1.4}, "Zn": {"Vzz_1e21_V_per_m2": 14.4, "asymmetry": 0.0, "Vzz_axis": "along c", "isotope": "67Zn", "quadrupole_coupling_size_MHz": 42.4, "highest_NQR_line_MHz": 12.7}, "P": {"Vzz_1e21_V_per_m2": -1.67, "asymmetry": 0.0}}}, "ground_state": {"method": "r²SCAN", "program": "dft", "energy_above_hull_meV_per_atom": 0, "magnetic_order": "none"}, "run_times": {"this_property": ["r²SCAN single point with electric field gradients (6 atoms, 324 k-points): 5 s on 4 vCPUs (AMD EPYC)."]}}